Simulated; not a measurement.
{"formula": "Zr4AlSi", "space_group": "I422", "property": "optical response and colour of a metal", "method": {"name": "r²SCAN", "program": "dft", "known_error": "In our tests on 21 metals, its reflectance near 633 nm missed the measured one by 4 percentage points in the median, but by 19 to 28 in copper, TiN and AuAl₂, and in an earlier test by 38 in VN."}, "notes": ["The spectrum is that of independent particles, without local fields or spin–orbit coupling. The free electrons' damping isn't calculated, but taken as 0.1 eV. The transitions between bands are smeared by 0.1 eV, and their lifetimes, which would smooth peaks and dips, are left out.", "A reflectance is a flat surface's at normal incidence, and the colour is that of its mirror reflection in daylight. They and ε are means over polarisations. The film is free-standing and has that mean ε, and the sunlight is AM1.5G. The sphere is far smaller than the wavelength, and a value for a range is a mean over photon energy.", "The lowest plasmon is taken as the first energy at which ε₁ rises through zero with an ε₂ under 2, or under 5 if that zero is sharp. The strongest peak of energy loss can lie far higher. Over 8 eV ε₁ often grazes zero, so the plasmon can be many eV wide, and another zero could have counted. Its energy hasn't been tested against measurement."], "values": {"unscreened_plasma_energy_of_free_electrons_eV": 3.34, "least_unscreened_plasma_energy_over_polarisations_eV": 3.19, "polarisation_of_plasmon_and_onset": "along c", "lowest_plasmon_eV": 16.96, "interband_onset_eV": null, "reflectance_percent": {"450 nm": 52, "550 nm": 50, "633 nm": 51, "650 nm": 51}, "permittivity_at_633_nm": {"ε1": 2.0, "ε2": 18}, "interband_ε2": {"0.5 eV": 69, "0.75 eV": 42, "1 eV": 33, "1.25 eV": 23, "1.5 eV": 19, "2 eV": 17, "3 eV": 12, "5 eV": 7.7}, "colour_CIELAB": {"L*": 76, "a*": 0, "b*": -1, "C*": 1}, "sunlight_absorbed_by_an_opaque_piece_percent": 44, "daylight_through_a_10_nm_film_percent": 25, "width_of_hyperbolic_range_eV": 0.0, "absorption_of_a_small_sphere_in_water_um2_per_um3": {"400 to 700 nm": 16, "700 to 1350 nm": 5.8}, "mean_interband_ε2_from_800_to_2500_nm": 34}, "structure": {"cell": {"a": 6.712, "c": 5.372}, "sites": [["Zr", "8j", 0.1544, 0.6544, 0.25], ["Al", "2a", 0, 0, 0], ["Si", "2b", 0, 0, 0.5]], "relaxed_in": "r²SCAN", "starting_structure": "a calculated one, made by putting other elements into a structure from the Materials Project or the Crystallography Open Database and relaxing it with the learned potential PET-OMat"}, "ground_state": {"method": "r²SCAN", "program": "dft", "energy_above_hull_meV_per_atom": 17, "magnetic_order": "none"}, "notes_on_the_results": {"notes": ["The free electrons' plasma energy is 3.34 eV (3.2 across c and 3.6 along c). The plasmon is given for light polarised along c, where the crystal conducts best. That polarisation's ε₁ first rises through zero at 2.36 eV, but with an ε₂ of 14 that is too damped to count as a plasmon. The lowest zero that is sharp, or has little loss, is the plasmon at 16.96 eV.", "Up to 8 eV, the mean ε₂ of the transitions between bands has a local peak of 11 at 5.5 eV. For light polarised along c, the ε₂ of the transitions between bands is already over 1 at 0.3 eV, the lowest energy that is looked at, so no onset is given. A clear window, in which it stays under 1 just above the plasmon, is looked for only where the plasmon lies under 5 eV.", "At 633 nm, by axis, ε is 4.5 + 19i across c and −3.2 + 15i along c. Depending on the polarisation, it reflects 50% across c and 54% along c, a contrast of 4 points.", "The absorption of a small sphere of it in water has no strong, clear peak between 0.5 and 5 eV, but rises to 46 μm² per μm³ by 5 eV. The sphere's plasmon needs ε₁ near −3.5 and a small ε₂.", "From 0.73 eV to 2.35 eV, ε₁ is negative for one polarisation and positive for another, and that is the widest of several such stretches. But to count as hyperbolic it has to be larger in size than ε₂ in both, and no such range is 0.05 eV wide. Within that stretch it comes nearest at 1.59 eV, where ε is 5.7 + 21i across c and −4.4 + 16i along c."]}, "run_times": {"this_property": ["r²SCAN single point with independent-particle optics (6 atoms, 8×8×8 k-mesh, 84 bands, k·p interpolation between the k-points): 55 s on 4 vCPUs (AMD EPYC)."]}}